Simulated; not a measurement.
{"formula": "MnPd3O8", "space_group": "R-3m", "property": "band gap", "method": {"name": "HSE06, without phonons or spin–orbit coupling", "program": "dft", "known_error": "In our tests on 44 magnetic insulators of 3d metals, HSE06 missed the measured gap, mostly an edge of absorption, by 0.7 eV on average, and was usually too wide."}, "notes": ["Whether the gap is direct is judged in the zone of the magnetic cell, which is twice as large as the crystal's primitive cell and folds its bands.", "Excitations within a partly filled d shell can absorb light far below this gap.", "The remaining notes are on the crystal's structure and ground state.", "r²SCAN can choose the wrong magnetic order, or give one to a crystal that really has none."], "structure": {"cell": {"a": 6.061, "c": 14.107}, "sites": [["Mn", "3a", 0, 0, 0], ["Pd", "9d", 0.5, 0, 0.5], ["O", "6c", 0, 0, 0.2365], ["O", "18h", 0.1422, 0.8578, 0.0836]], "relaxed_in": "r²SCAN", "starting_structure": "a calculated one, made by putting other elements into a structure from the Materials Project or the Crystallography Open Database and relaxing it with the learned potential PET-OMat"}, "values": {"band_gap_eV": 3.11, "gap_type": "indirect, but nearly direct", "least_direct_gap_eV": 3.12}, "ground_state": {"method": "r²SCAN", "program": "dft", "energy_above_hull_meV_per_atom": 45, "band_gap_eV": 1.81, "magnetic_order": "antiferromagnetic"}, "run_times": {"this_property": ["HSE06 single point with band energies (24 atoms, 36 k-points, bands at 4 k-points, spin-polarised): 96 s on 16 vCPUs (AMD EPYC)."]}}